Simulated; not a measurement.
{"property": "binding of a point defect to a dislocation", "host": "AlN", "host_structure": "wurtzite", "dislocation": "perfect basal screw dislocation", "burgers_vector": "1/3⟨11-20⟩, 3.11 Å long", "line": "⟨11-20⟩", "form": "shuffle set, in the middle of a six-membered ring (rings as seen along the line)", "defect": "interstitial Be", "series": ["Interstitials at the perfect basal screw dislocation (shuffle set) in AlN, by defect", "Interstitial Be at the dislocations of AlN, by dislocation"], "definition": "The defect's energy in the perfect crystal less that at its best place found at the core, each over the same cell without it, so that a positive value means attraction. The defect is defined by the atoms added and removed, and may take any shape. The main value has the Fermi level at the middle of each method's own gap, and on each side the charge that HSE06 makes stable there, among those found. The cores' own bands keep their filling.", "cell": "A periodic cell of 576 atoms, 12.4 Å long along the line, has two straight dislocations of opposite sign. Each lies 15 Å from the nearest other, and the cell was strained to cancel its mean stress, except along the line. They were begun undissociated, and the cell is too small for widely split partials. One dislocation takes the defect.", "method": "Plane-wave PAW DFT in our DFT code, at 0 K, with no vibrations or spin–orbit coupling. Every run has a cutoff of 330 eV (the middle of its fade, and below the program's default for many elements) and Gaussian smearing of 0.01 eV. r²SCAN relaxed the structures, at its own lattice. The values in HSE06 and a dielectric-dependent r²SCAN hybrid (23.6% exact exchange, which is 1/ε∞ in r²SCAN) are single points on those. Each supercell's energy follows our DFT code's search for lower electronic states, magnetic ones included. The reference is a perfect supercell of 576 atoms with the same length along the line. Forces are under 0.02 eV/Å, at the k-point (¼, ¼, ¼). Charged cells have Kumagai and Oba's correction, with r²SCAN's static permittivity (a mean of 8.2), and the two cells are aligned by the potential at the atoms farthest from the cores. A charge counts only where our own test finds its carriers bound to the defect, and not spread through the cell or along a core. A carrier that only a hybrid's own relaxation would trap is missed.", "search": "At the core the learned potential PET-MAD made 96 relaxations, from unlike hollows and other places and from random leaps. At each charge of the main search another learned potential relaxed 76 starts. In 256 more in all, the interstitial had changed places with a near atom. DFT relaxed 29 structures: the lowest of those, and at other charges its own lowest and some with a bond opened. The perfect crystal was searched likewise, with 10 in DFT.", "known_errors": "This kind of calculation missed its small check against measurements. In Si, r²SCAN binds neutral O 44% and neutral B 90% more strongly than measured, and neutral Au 53% more weakly, though measurements average over sites. A weaker check of sites, mostly against images of nitride alloys, passed with 9 of 10: in eight cases in GaN, AlN and diamond (four from one experiment) r²SCAN puts the solute on the observed side of the core, as its size alone would, and in GaN it picks the dislocation that gathers more Al, but not the one that gathers more Mg. Binding energies in other hosts, and the charge levels, are unchecked. In 15 repeats, a cell with 1.8 times the atoms changed r²SCAN's binding by 0.025 eV (3%) on average, and by up to 0.08 eV (20%) for a charged dopant in GaAs. In 5, a longer line changed it by 0.016 eV (1%) on average. In 29 random cases, two searches from different seeds, one twice as wide and neither with exchanges of atoms, gave main values within 0.05 eV in 25. For a vacancy and an interstitial in SiC they differed by 0.6 and 0.7 eV (19 and 66%). In 6 cases the energy at some charge differed by over 0.1 eV, so the other charges and the levels are less sure. On 67 bindings in 14 semiconductors, r²SCAN in VASP differed by 0.024 eV (2%) on average, and at most by 0.18 eV (43%), for Cu in InP. That leaves out five in which VASP ended in another spin state, and those in which it gave no value. In 58 tests of r²SCAN, PBEsol and RPBE on small cells, these settings gave forces within 0.5% of those at 600 eV with the default cores.", "charge": {"at_the_core": 2, "in_the_perfect_crystal": 2}, "binding_energy_eV": {"r²SCAN": 1.75, "HSE06": 1.72, "dielectric-dependent r²SCAN hybrid": 1.9}, "agreement": "All find attraction. They span 0.18 eV, or 10% of their mean size.", "by_charge": {"+2": {"r²SCAN at the core": "3 N at 1.60–1.72 Å, 0.0 μB", "r²SCAN in the perfect crystal": "3 N at 1.66–1.67 Å, 0.0 μB", "binding_eV": {"r²SCAN": 1.75, "HSE06": 1.72}}, "+1": {"r²SCAN at the core": "3 N at 1.56–1.80 Å, 1.0 μB", "r²SCAN in the perfect crystal": "3 N at 1.72 Å, 1.0 μB", "binding_eV": {"r²SCAN": 2.43, "HSE06": 2.4}}, "0": {"r²SCAN at the core": "3 N at 1.54–1.87 Å, 0.0 μB", "r²SCAN in the perfect crystal": "3 N at 1.76 Å, 0.0 μB", "binding_eV": {"r²SCAN": 3.68, "HSE06": 3.66}}, "−1": {"r²SCAN at the core": "2 N at 1.62–1.68 Å, 1.0 μB", "r²SCAN in the perfect crystal": "not calculated"}, "−2": {"r²SCAN at the core": "2 N at 1.65–1.67 Å, 0.0 μB", "r²SCAN in the perfect crystal": "not calculated"}}, "charge_levels": {"about": "Transitions between the charges that count, in eV above the perfect crystal's valence edge, so with no shallow, hydrogen-like ones. HSE06 has only the charges that r²SCAN makes stable, or nearly so, in or near its gap, at the core or in the crystal. The core's are given only within the window in which the clean core stays neutral, as judged by the clean array's bands and by opening a bond to trap two carriers, with like trials of one. Here it's narrowed by a deeper trap, which separate runs found by relaxing a guest's charged form without the guest.", "r²SCAN": {"crystal's_gap": 4.91, "in_the_perfect_crystal": {"+2/+1": 2.98, "+1/0": 3.86}, "window": [0.28, 4.6], "at_the_core": {"+2/+1": 2.31, "+1/0": 2.61, "0/−1": 4.34, "−1/−2": 4.37}, "binding_eV_with_the_Fermi_level_at_the_window's_ends": [1.75, 4.17]}, "HSE06": {"crystal's_gap": 5.59, "in_the_perfect_crystal": {"+2/+1": 3.63, "+1/0": 4.34}, "window": [0.27, 5.17], "at_the_core": {"+2/+1": 2.95, "+1/0": 3.08, "0/−2": 4.91}, "binding_eV_with_the_Fermi_level_at_the_window's_ends": [1.72, 4.18]}}, "by_place": {"about": "r²SCAN's binding at each unlike place that it relaxed, with the charge +2 there and in the perfect crystal.", "columns": ["x from the core's middle (Å)", "y", "the clean site's volume (% over the crystal's)", "nearest atoms", "binding (eV)"], "rows": [[0.7, -0.5, 2.2, "3 N at 1.60–1.72 Å", 1.75], [1.3, -2.0, 0.9, "3 N at 1.57–1.74 Å", 1.58], [-0.5, 1.8, 2.2, "3 N at 1.57–1.71 Å", 1.52], [-2.0, -0.4, 1.1, "3 N at 1.58–1.85 Å", 1.39], [-1.0, -2.2, 1.7, "3 N at 1.55–1.73 Å", 1.19], [-2.7, 0.8, 0.8, "3 N at 1.56–1.70 Å", 1.11], [-0.5, 0.4, 2.6, "3 N at 1.56–1.71 Å", 1.06], [2.2, 0.2, 1.3, "3 N at 1.57–1.79 Å", 0.95]]}, "structures_in_r²SCAN": {"about": "Of the main states. Atoms are given in Å from the guest, with z along the line, and at the core y normal to (0001). The crystal's nearest neighbours are 1.89 Å apart. An interstitial's clean site is the six nearest atoms of the clean cell. A Löwdin charge depends on its basis, and suits only a comparison of the two places.", "clean_core": {"period_ang": 3.11, "in_6.21_ang_of_line": {"rings_of_3_4_5_or_7_atoms": {}, "atoms_without_their_four_usual_neighbours": {}}, "shortest_and_longest_bonds_ang": {"Al–N": [1.84, 2.08]}, "least_and_greatest_bond_angle_deg": [91, 133]}, "at_the_core": {"ang_from_the_core's_middle": 0.9, "clean_site's_Voronoi_volume_percent_over_the_crystal's": 2.2, "electron's_potential_energy_at_the_clean_site_over_the_far_atoms'_eV": -0.26, "nearest_atoms": "3 N at 1.60–1.72 Å", "host_atoms_that_moved_over_0.3_bonds": 2, "Lowdin_charge_e": 1.57, "moment_added_to_the_cell_muB": 0.0, "charge_correction_eV": 0.46, "atoms": ["Be 0.00 0.00 0.00", "N 1.21 -1.01 -0.31", "N 0.13 1.54 -0.55", "N -1.28 -0.82 0.80", "Al 0.30 -1.24 -1.94", "Al -0.11 -0.29 2.40", "Al 1.15 2.18 0.90", "Al -1.60 2.22 -0.15", "Al -2.51 -0.24 -1.22", "N 0.15 1.58 2.47", "Al 2.95 -0.35 0.16", "N -1.48 -1.04 -2.50", "Al 1.27 -2.89 -0.14", "Al 1.13 2.04 -2.25", "Al -2.62 -0.20 1.96", "Al -1.46 -2.80 0.93", "N 2.90 1.54 0.57", "N -2.56 1.61 1.50", "N -2.51 1.57 -1.64"]}, "in_the_perfect_crystal": {"nearest_atoms": "3 N at 1.66–1.67 Å", "host_atoms_that_moved_over_0.3_bonds": 0, "Lowdin_charge_e": 1.62, "moment_added_to_the_cell_muB": 0.0, "charge_correction_eV": 0.48, "atoms": ["Be 0.00 0.00 0.00", "N -1.63 0.32 0.00", "N 0.82 0.32 -1.42", "N 0.82 0.32 1.42", "Al -0.98 1.05 -1.69", "Al -0.98 1.05 1.69", "Al 1.96 1.05 0.00", "Al 0.92 -1.68 -1.59", "Al 0.92 -1.68 1.59", "Al -1.83 -1.68 0.00", "N -0.90 -2.16 -1.55", "N -0.90 -2.16 1.55", "N 1.80 -2.16 0.00", "N 1.81 2.89 0.00"]}}, "run_times": ["r²SCAN relaxation of the host alone in the dipole's cell, with a search for lower electronic states, in our DFT code (576 atoms): 324 s on 16 vCPUs (AMD EPYC).", "a search of a defect's sites and shapes, with the learned potential PET-MAD, 2 runs (576 atoms): 396 to 623 s each on 16 vCPUs (AMD EPYC, Intel Xeon).", "r²SCAN relaxation of the defect in the dipole's cell, with a search for lower electronic states, in our DFT code, 29 runs (577 atoms): 19 to 59 s each on one H100.", "relaxations with a learned potential, and not DFT, 16 runs (577 atoms): 7 to 31 s each on one shared H100.", "r²SCAN relaxation of the host after the guest has left, in the dipole's cell, with a search for lower electronic states, in our DFT code, 9 runs (576 atoms): 20 to 29 s each on one H100.", "HSE06 single point of the defect in the dipole's cell, with a search for lower electronic states, in our DFT code, 5 runs (577 atoms): 31 to 36 s each on one H100.", "HSE06 single point of the host alone in the dipole's cell, with a search for lower electronic states, in our DFT code (576 atoms): 27 s on one H200.", "r²SCAN relaxation of carriers that the clean core traps, in the dipole's cell, with a search for lower electronic states, in our DFT code, 4 runs (576 atoms): 396 to 1,771 s each on 16 vCPUs (AMD EPYC, Intel Xeon).", "HSE06 single point of carriers that the clean core traps, in the dipole's cell, with a search for lower electronic states, in our DFT code (576 atoms): 1,418 s on 32 vCPUs (AMD EPYC).", "dielectric-dependent r²SCAN hybrid single point of the defect in the dipole's cell, with a search for lower electronic states, in our DFT code (577 atoms): 44 s on one H100.", "dielectric-dependent r²SCAN hybrid single point of the host alone in the dipole's cell, with a search for lower electronic states, in our DFT code (576 atoms): 50 s on one H200.", "r²SCAN relaxation of the host alone in the perfect supercell, with a search for lower electronic states, in our DFT code (576 atoms): 280 s on 16 vCPUs (AMD EPYC).", "r²SCAN relaxation of the defect in the perfect supercell, with a search for lower electronic states, in our DFT code, 10 runs (577 atoms): 19 to 43 s each on one H100.", "HSE06 single point of the defect in the perfect supercell, with a search for lower electronic states, in our DFT code, 3 runs (577 atoms): 30 to 35 s each on one H100.", "HSE06 single point of the host alone in the perfect supercell, with a search for lower electronic states, in our DFT code (576 atoms): 33 s on one H100.", "dielectric-dependent r²SCAN hybrid single point of the defect in the perfect supercell, with a search for lower electronic states, in our DFT code (577 atoms): 49 s on one H100.", "dielectric-dependent r²SCAN hybrid single point of the host alone in the perfect supercell, with a search for lower electronic states, in our DFT code (576 atoms): 37 s on one H200."]}